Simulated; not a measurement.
{"material": "amorphous Ge₃₀S₅₀Te₂₀", "nominal_atomic_percent": {"Ge": 30.0, "S": 50.0, "Te": 20.0}, "how_its_cells_were_made": "A learned potential (a NEP) cooled 6 melts of about 100 atoms (starting temperature 1200 K) at 0.7 K/ps, under 0.3 GPa, and another, PET-MAD, annealed them. VASP, in r²SCAN+rVV10 without spin, then relaxed each glass's atoms and volume at 0 K. The melts were cooled under a load, which was chosen to bring six trial glasses near their measured densities. So fast a quench leaves more disorder than a real glass has, and the composition may really crystallise or unmix.", "cells": 6, "density": {"method": "The volume that VASP's r²SCAN+rVV10 gave after the learned potential's quench.", "known_error": "It was about 4% under the measured density in 32 chalcogenide glasses and films.", "g_per_cm3": 3.56}, "thermal_conductivity": {"method": "Calculated by the harmonic theory of Allen and Feldman, in r²SCAN+rVV10 without spin, by our plane-wave PAW DFT code. That relaxed each cell's atoms again at its volume, to 0.003 eV/Å, and found its force constants by perturbation theory, at 300 eV and Γ. They were interpolated to 4×4×4 wavevectors, with the long-ranged forces of the Born charges. Those forces are left out in cells 1 and 3, where the filled and empty levels at that k-point, which may be a defect's, lie within 0.5 eV, and the levels there are smeared by 0.05 eV. A mode's diffusivity sums its couplings to the others by the heat flux, and we gave that sum's delta function a Gaussian's standard deviation of 0.52 to 0.53 meV, which is four spacings of the lower half of the modes. The modes have Bose–Einstein statistics, and the structure is frozen at every temperature. Anharmonicity, the long free paths of sound waves, any electrons' heat and a film's interfaces are left out.", "known_error": "It usually reads low, and it failed its check on changes. For about 35 chalcogenide glasses and films at room temperature, it gave a median of about 0.75 of the measured value, and 0.6 to 1.15 for eight in ten. Most bulk selenides read about 0.7, as did Ge₂Sb₂Te₅, the best-measured film, while one laboratory's films and two Te-rich glasses mostly read high. It followed the changes among bulk Ge–Ga–Se glasses, but among like tellurides it did worse than assuming none. Other temperatures are unchecked, and many such glasses soften or crystallise below 600 K.", "numerical_tests": "In tests on about ten chalcogenide cells, another k-point moved the value at 300 K by up to 4%, and the recommended 500 eV by about 1% at most. Leaving out the Born charges' forces lowered it by 2 to 6%. VASP's force constants, with our own sum, gave 7% more in one cell. Twice the atoms moved GeSe₂'s by −1 ± 3%.", "at_300_k_w_per_m_k": 0.168, "its_standard_error_over_the_cells": 0.006, "by_cell_at_300_k_w_per_m_k": {"1": 0.149, "2": 0.162, "3": 0.166, "4": 0.189, "5": 0.165, "6": 0.176}, "thermal_diffusivity_at_300_k_mm2_per_s": 0.132, "by_temperature_w_per_m_k": {"100 K": 0.139, "150 K": 0.153, "200 K": 0.161, "250 K": 0.165, "300 K": 0.168, "400 K": 0.171, "500 K": 0.172, "600 K": 0.173}}, "minimum_thermal_conductivity": {"method": "Cahill and Pohl's formula, for comparison, with the speeds of sound from Voigt's averages of VASP's r²SCAN+rVV10 elastic constants. For those a learned potential proposed how the ions follow a strain.", "known_error": "It reads high. For about 35 chalcogenides, the value at 300 K was a median 1.3 times the measured one, and 1.1 to 2.1 for eight in ten. Such cells' Young's moduli average about 14% under the measured ones, so the speeds are probably a little low.", "longitudinal_and_transverse_speeds_km_per_s": [2.57, 1.47], "at_300_k_w_per_m_k": 0.31, "at_high_temperature_w_per_m_k": 0.32}, "thermodynamics": {"method": "Our harmonic sums over the same r²SCAN+rVV10 modes of our DFT code, at constant volume.", "known_error": "They weren't checked against measurements. They leave out anharmonicity, expansion, the glass transition and the configurational entropy.", "heat_capacity_j_per_g_k": {"100 K": 0.226, "150 K": 0.285, "200 K": 0.321, "250 K": 0.342, "300 K": 0.356, "400 K": 0.371, "500 K": 0.379, "600 K": 0.383}, "vibrational_entropy_at_300_k_j_per_k_and_mole_of_atoms": 34.8, "zero_point_energy_mev_per_atom": 36.9}, "vibrations": {"method": "Our sums over the same harmonic r²SCAN+rVV10 modes and Allen–Feldman diffusivities of our DFT code, with the cells pooled. A participation ratio is 1 where all atoms share a mode's energy equally.", "known_error": "They weren't checked against measurements. In four cells of various glasses, VASP's wavenumbers agreed within about 5 cm⁻¹ (root mean square). So small a cell describes the lowest band poorly, and overstates a localised mode's participation ratio.", "columns": ["per cent of the modes", "their mean diffusivity in mm²/s", "per cent of the conductivity at 300 K", "their mean participation ratio at Γ", "per cent of the infrared intensity at Γ, by the Born charges of cells 2, 4, 5 and 6"], "by_wavenumber_per_cm": {"0 to 50": [11.9, 0.347, 34.2, 0.29, 0.5], "50 to 100": [18.6, 0.206, 31.7, 0.39, 2.0], "100 to 150": [17.0, 0.124, 17.1, 0.36, 5.2], "150 to 200": [13.4, 0.059, 6.3, 0.23, 5.6], "200 to 250": [5.4, 0.022, 0.9, 0.1, 3.8], "250 to 300": [1.6, 0.005, 0.1, 0.04, 2.7], "300 to 350": [9.8, 0.036, 2.4, 0.13, 27.1], "350 to 400": [13.9, 0.063, 5.6, 0.21, 39.3], "400 to 450": [8.4, 0.035, 1.8, 0.14, 13.5], "450 to 500": [0.1, 0.002, 0.0, 0.03, 0.3]}}, "dielectric_response": {"method": "Perturbation theory in r²SCAN+rVV10 by our DFT code, on one shifted k-point, with the ions' part from the harmonic modes at Γ. One soft mode can dominate that part in a cell, so these are medians over cells 2, 4, 5 and 6.", "known_error": "These weren't checked against measurements, and defect levels in a quenched cell's gap can inflate them. In 99 chalcogenide cells the electronic constant was a median 6% above that of a method in VASP, and the static one 9%.", "electronic_dielectric_constant": 6.46, "static_dielectric_constant": 9.63, "mean_born_charges_e": {"Ge": 2.57, "S": -1.48, "Te": -0.16}}, "run_times": ["r²SCAN+rVV10 relaxation, perturbation theory and Allen–Feldman sums in our DFT code, 2 runs (100 atoms): 681 to 1,374 s each on 16 vCPUs (AMD EPYC, Intel Xeon).", "r²SCAN+rVV10 relaxation, perturbation theory with a field and Allen–Feldman sums in our DFT code, 4 runs (100 atoms): 680 to 787 s each on 16 vCPUs (AMD EPYC)."]}